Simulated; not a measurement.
{"formula": "La6PtSe5", "space_group": "C2/m", "property": "plasma frequency and Fermi velocity", "method": {"name": "r²SCAN+rVV10", "program": "The DFT code and BoltzTraP2 26.3.1", "known_error": "In our tests on 28 metals, its plasma frequencies missed the measured ones by 13% in the median and were mostly too high, most of all in the magnets Fe and FeSn, at 1.7 and 2.6 times the measured."}, "notes": ["BoltzTraP2 interpolated the bands from 3681 irreducible k-points. The sums over the Fermi surface are at 300 K, without spin–orbit coupling. The plasma frequency is Drude's, unscreened. All electrons are taken to have one mean free path λ, which isn't calculated. Correlations that make electrons heavier are left out."], "values": {"plasma_frequency_eV": 1.66, "rms_fermi_velocity_1e5_m_per_s": 2.67, "resistivity_times_mean_free_path_1e-16_ohm_m2": 51.0, "lowest_plasma_frequency_eV": 1.54, "highest_plasma_frequency_eV": 1.78, "resistivity_times_mean_free_path_along_best_axis_1e-16_ohm_m2": 44.1, "resistivity_times_mean_free_path_along_worst_axis_1e-16_ohm_m2": 58.9}, "structure": {"cell": {"a": 7.48, "b": 12.893, "c": 7.454, "beta": 109.6}, "sites": [["La", "4i", 0.2442, 0, 0.7521], ["La", "8j", 0.2431, 0.1628, 0.2435], ["Pt", "2a", 0, 0, 0], ["Se", "2d", 0, 0.5, 0.5], ["Se", "4g", 0, 0.3343, 0], ["Se", "4h", 0, 0.1719, 0.5]], "relaxed_in": "r²SCAN+rVV10", "starting_structure": "a calculated one from the Alexandria database"}, "ground_state": {"method": "r²SCAN+rVV10", "program": "dft", "energy_above_hull_meV_per_atom": 3, "magnetic_order": "none"}, "notes_on_the_results": {"notes": ["The plasma frequency is 1.78 eV at 2° from [101], 1.63 at 2° from [10−1] and 1.54 along b, with a root mean square of 1.66. On their own k-mesh, these sums have 0.41 states per eV and atom at the Fermi level.", "The resistivity times λ is 44.1 × 10⁻¹⁶ Ω m² at 4° from [101], 52.2 at 4° from [10−1] and 58.9 along b, with a harmonic mean of 51.0."]}, "run_times": {"this_property": ["r²SCAN+rVV10 single point with band energies, 11 runs (12 atoms, 135 k-points): from 20 s (bands at 77 k-points) to 1.8 min (bands at 1,227 k-points) on 16 vCPUs (AMD EPYC), summing to 9.9 min.", "BoltzTraP2, band interpolation and Boltzmann transport, 4 runs (12 atoms, 6 bands): from 3 s (183 irreducible k-points) to 7 s (1,241 irreducible k-points) on 4 vCPUs (Intel Xeon), summing to 18 s.", "BoltzTraP2, band interpolation and Boltzmann transport (12 atoms, 6 bands, 3,681 irreducible k-points): 30 s on 32 vCPUs (Intel Xeon).", "Together these used 2.9 vCPU-hours."]}}